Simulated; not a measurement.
{"material": "P6/mmm YSi₂(10-11) on P6/mmm HfB₂(0001)", "family": "joints between two conductors", "design": {"substrate": "HfB2", "film": "YSi2 P6/mmm", "fit": 1}, "method": "One abrupt interface between two stoichiometric slabs in vacuum, at 0 K, with the film strained to the substrate. Indices are on the axes of each space group's standard setting. Each crystal was relaxed beforehand in r²SCAN+rVV10 in VASP. The learned potential PET-MAD ranked its faces and endings, and with D3 chose the arrangement, and but for magnetic metals and some other magnets set the film's thinning and inner displacements and each slab's far face, which DFT holds as they are. r²SCAN+rVV10 in our DFT code (PAW, 480 eV, dipole correction) relaxed up to 6 Å on each side of the interface, and the same atoms of each slab alone, for up to three pairs of endings. The values are those of the pair with the highest work of separation less the cost of its two cuts, which is the potential's less what the bare slabs gain in DFT.", "check_against_measurements": {"summary": "The works were compared with published values for 30 pairs. The 6 pairs of solid elements, whose values rest on estimated surface energies, were 0.27 J/m² off (root mean square), but the 24 of a metal on a carbide, nitride or boride, mostly measured as liquid drops and then raised by 28% (the median by which the solid metals' calculated surface energies exceed their liquids' measured surface tensions), were 1.3 J/m² too high on average, and their differences hardly beat predicting none (1.15 against 1.26 J/m²). The work functions of 41 faces, nearly all of elements, were 0.31 eV off, and 0.11 eV too low on average. Works between other compounds, and the distance, are unchecked. About a fifth of the library was added after this comparison: most of its magnets, ordered alloys and semimetals, every crystal of over 24 atoms, and those with Pr, Nd or a noble gas.", "properties": {"work of separation": {"bar": "missed, with an error in a change of 1.18 J/m², against a bar of 0.45 and 1.44 for predicting no change", "least_change_taken_as_resolved": "1.45 J/m²"}, "contact potential": {"bar": "missed, with an error in a change of 0.41 eV, against a bar of 0.30 and 0.82 for predicting no change", "least_change_taken_as_resolved": "0.45 eV"}}}, "warnings": ["Nothing tests how far the two crystals would react in time, or whether this interface could be grown. Other faces, endings or oxygen contents can give very different values."], "substrate": {"formula": "HfB2", "space_group": "P6/mmm", "lattice_lengths_A": [3.133, 3.133, 3.475], "face": "(0001)", "cells_in_the_ending": 1, "outer_planes_before_relaxing": "Hf, B₂ at 1.7 Å", "on_the_relaxed_bare_face": "each element's outermost atom lies at a depth of 0.0 Å for Hf and 1.7 Å for B", "bare_work_function_eV": 4.83}, "film": {"formula": "YSi2", "space_group": "P6/mmm", "lattice_lengths_A": [4.067, 4.067, 3.975], "face": "(10-11)", "cells_in_the_ending": 1, "outer_planes_before_relaxing": "Si, Y at 0.4 Å, Si at 0.9 Å, Si at 2.6 Å", "on_the_relaxed_bare_face": "each element's outermost atom lies at a depth of 0.0 Å for Si and 0.6 Å for Y", "note": "The lattice lengths are the unstrained crystal's, and the bare levels the strained film's.", "bare_work_function_eV": 4.1}, "fit": "3 cells of YSi₂(10-11) on 8 of HfB₂(0001), with [01-1-1] along [5-4-10], in 68.0 Å² and 141 atoms; the film is strained by +2.7% and +2.2% in the plane and −1.6% along its normal", "values": {"work_of_separation_J_per_m2": 3.51, "shortest_distance_across_A": 2.68, "contact_potential_eV": -0.73}, "standard_errors": {}, "definitions": {"work_of_separation_J_per_m2": "The energy to part the interface into two relaxed slabs, with the film still strained.", "shortest_distance_across_A": "The shortest distance between an atom of the substrate and one of the film.", "contact_potential_eV": "The film's work function less the substrate's, on the bare faces that join."}, "search": ["the learned potential PET-MAD, with D3's dispersion, relaxed 32 placings of 2 pairs of endings, and has a work of separation of 4.04 J/m² for this one", "HfB₂ ends, before relaxing and in one cell of its face, in Hf, B₂ at 1.7 Å", "YSi₂ ends, before relaxing and in one cell of its face, in Si, Y at 0.4 Å, Si at 0.9 Å, Si at 2.6 Å"], "other_endings": ["in the same DFT with HfB₂ ending in B₂, Hf at 1.7 Å, which ranks 0.23 J/m² behind: contact potential −2.15 eV and work of separation 3.25 J/m², with a bare work function of 6.25 eV for HfB₂ and Si–B nearest across (its joined cell's furthest atom, of Si, moved 0.90 Å)"], "bonding": "shortest distance across 2.68 Å (Si–Hf, the film's atom first); contacts within 1.17 times their covalent radii and 0.7 Å of both atoms' shortest: Si–Hf 23.5 per nm² at 2.68–3.21 Å, Y–Hf 7.4 per nm² at 3.21–3.44 Å", "structure": {"cell_A": [[-1.566, 8.139, 0.0], [-7.832, -2.713, 0.0], [0.0, 0.0, 40.32]], "symbols": "B B Hf B B Hf B B Hf B B Hf B B Hf B B Hf B B Hf B B Hf B B Hf B B Hf B B Hf B B Hf B B Hf B B Hf B B Hf B B Hf B B Hf B B Hf B B Hf B B Hf B B Hf B B Hf B B Hf B B Hf B B Hf B B Hf B B Hf B B Hf B B Hf B B Hf B B Hf B B Hf Si Y Si Si Y Si Si Y Si Si Y Si Si Y Si Si Y Si Si Y Si Si Y Si Si Y Si Si Y Si Si Y Si Si Y Si Si Y Si Si Y Si Si Y Si", "substrate_atoms": 96, "positions_from_the_learned_potential_A": [[-6.26, 1.81, 7.43], [-4.7, 0.9, 7.43], [-6.27, -0.0, 9.03], [-6.27, 1.81, 10.78], [-4.7, 0.9, 10.78], [-6.27, 0.0, 12.5], [-6.27, 1.81, 14.24], [-4.7, 0.9, 14.24], [-6.27, 0.0, 15.96], [-6.27, 1.81, 17.67], [-4.68, 0.91, 17.68], [-6.23, 0.01, 19.33], [-7.83, 4.52, 7.43], [-6.26, 3.61, 7.43], [-7.83, 2.71, 9.03], [-7.83, 4.52, 10.78], [-6.26, 3.62, 10.78], [-7.83, 2.71, 12.5], [-7.83, 4.52, 14.24], [-6.27, 3.62, 14.24], [-7.84, 2.71, 15.96], [-7.83, 4.52, 17.67], [-6.27, 3.63, 17.67], [-7.81, 2.72, 19.38], [-3.13, 1.81, 7.43], [-1.56, 0.9, 7.43], [-3.13, -0.0, 9.03], [-3.13, 1.81, 10.78], [-1.57, 0.9, 10.78], [-3.13, 0.0, 12.5], [-3.13, 1.81, 14.24], [-1.57, 0.9, 14.24], [-3.13, 0.01, 15.96], [-3.12, 1.82, 17.71], [-1.57, 0.92, 17.71], [-3.12, -0.02, 19.38], [-4.7, 4.52, 7.43], [-3.13, 3.61, 7.43], [-4.7, 2.71, 9.03], [-4.7, 4.52, 10.78], [-3.13, 3.62, 10.78], [-4.7, 2.71, 12.5], [-4.7, 4.52, 14.24], [-3.13, 3.62, 14.24], [-4.69, 2.72, 15.96], [-4.7, 4.53, 17.66], [-3.12, 3.61, 17.71], [-4.72, 2.75, 19.34], [-4.7, -0.91, 7.43], [-4.7, 6.33, 7.43], [-6.27, 5.42, 9.03], [-4.7, -0.91, 10.78], [-4.7, 6.33, 10.78], [-6.27, 5.43, 12.5], [-4.7, -0.9, 14.24], [-4.7, 6.33, 14.24], [-6.27, 5.43, 15.95], [-4.69, -0.9, 17.67], [-4.71, 6.33, 17.67], [-6.28, 5.44, 19.42], [-7.83, -0.91, 7.43], [-6.26, -1.81, 7.43], [-1.57, 8.14, 9.03], [-7.83, -0.91, 10.78], [-6.26, -1.81, 10.78], [0.0, 0.0, 12.5], [-7.83, -0.9, 14.24], [-6.27, -1.81, 14.24], [-0.0, 0.01, 15.96], [-7.84, -0.9, 17.71], [-6.26, -1.81, 17.68], [-9.39, 5.4, 19.33], [-1.56, 4.52, 7.43], [-7.83, 0.9, 7.43], [-1.57, 2.71, 9.03], [-1.57, 4.52, 10.78], [-7.83, 0.9, 10.78], [-1.57, 2.71, 12.5], [-1.57, 4.52, 14.24], [-7.83, 0.9, 14.24], [-1.56, 2.71, 15.97], [-1.57, 4.51, 17.71], [-7.85, 0.9, 17.71], [-1.56, 2.72, 19.62], [-3.13, 7.23, 7.43], [-1.56, 6.33, 7.43], [-3.13, 5.42, 9.03], [-3.13, 7.23, 10.78], [-1.57, 6.33, 10.78], [-3.13, 5.43, 12.5], [-3.13, 7.23, 14.24], [-1.57, 6.33, 14.24], [-3.13, 5.42, 15.96], [-3.14, 7.24, 17.67], [-1.56, 6.32, 17.68], [-3.17, 5.44, 19.34], [-3.35, 3.76, 32.89], [-2.49, 0.84, 32.26], [-5.19, 2.4, 32.14], [-0.66, 2.19, 30.2], [-3.39, 3.77, 29.78], [-2.4, 0.79, 29.37], [-3.81, 1.6, 27.65], [-0.75, 2.24, 27.22], [-3.44, 3.79, 26.79], [-4.86, 4.62, 25.11], [-3.82, 1.66, 24.64], [-0.78, 2.26, 24.29], [-2.04, 2.99, 22.48], [-6.84, 1.3, 22.22], [-3.82, 1.55, 21.56], [-9.1, 4.66, 32.89], [-8.23, 1.74, 32.26], [-3.1, 6.02, 32.14], [-6.41, 3.1, 30.2], [-9.14, 4.68, 29.78], [-8.14, 1.69, 29.37], [-1.72, 5.21, 27.65], [-6.5, 3.15, 27.22], [-9.18, 4.7, 26.79], [-1.19, 0.01, 25.07], [-1.77, 5.19, 24.64], [-6.62, 3.32, 24.19], [-7.78, 4.37, 21.62], [-4.66, 4.5, 22.21], [-1.68, 5.26, 21.56], [-5.44, 0.14, 32.89], [-6.14, 5.36, 32.26], [-7.28, -1.21, 32.14], [-4.32, 6.72, 30.2], [-5.48, 0.16, 29.78], [-6.05, 5.31, 29.37], [-5.9, -2.02, 27.65], [-4.41, 6.77, 27.22], [-5.53, 0.18, 26.79], [-6.86, 1.03, 25.07], [-6.0, -1.97, 24.42], [-4.62, 6.79, 24.18], [-4.54, -0.87, 21.63], [-1.4, -0.15, 22.22], [-6.91, -1.43, 21.44]], "relaxed_positions_A": [[-6.26, 1.81, 7.43], [-4.7, 0.9, 7.43], [-6.27, -0.0, 9.03], [-6.27, 1.81, 10.78], [-4.7, 0.9, 10.78], [-6.27, 0.0, 12.5], [-6.27, 1.81, 14.24], [-4.7, 0.9, 14.24], [-6.27, -0.0, 15.97], [-6.27, 1.81, 17.7], [-4.69, 0.91, 17.71], [-6.23, -0.01, 19.37], [-7.83, 4.52, 7.43], [-6.26, 3.61, 7.43], [-7.83, 2.71, 9.03], [-7.83, 4.52, 10.78], [-6.26, 3.62, 10.78], [-7.83, 2.71, 12.5], [-7.83, 4.52, 14.24], [-6.27, 3.62, 14.24], [-7.83, 2.71, 15.97], [-7.83, 4.52, 17.69], [-6.27, 3.62, 17.71], [-7.83, 2.7, 19.38], [-3.13, 1.81, 7.43], [-1.56, 0.9, 7.43], [-3.13, -0.0, 9.03], [-3.13, 1.81, 10.78], [-1.57, 0.9, 10.78], [-3.13, 0.0, 12.5], [-3.13, 1.81, 14.24], [-1.57, 0.9, 14.24], [-3.13, 0.0, 15.97], [-3.12, 1.82, 17.73], [-1.56, 0.92, 17.74], [-3.12, 0.0, 19.38], [-4.7, 4.52, 7.43], [-3.13, 3.61, 7.43], [-4.7, 2.71, 9.03], [-4.7, 4.52, 10.78], [-3.13, 3.62, 10.78], [-4.7, 2.71, 12.5], [-4.7, 4.52, 14.24], [-3.13, 3.62, 14.24], [-4.7, 2.71, 15.97], [-4.7, 4.52, 17.71], [-3.13, 3.62, 17.74], [-4.73, 2.72, 19.38], [-4.7, -0.91, 7.43], [-4.7, 6.33, 7.43], [-6.27, 5.42, 9.03], [-4.7, -0.91, 10.78], [-4.7, 6.33, 10.78], [-6.27, 5.43, 12.5], [-4.7, -0.9, 14.24], [-4.7, 6.33, 14.24], [-6.27, 5.43, 15.96], [-4.69, -0.91, 17.69], [-4.71, 6.33, 17.71], [-6.28, 5.43, 19.45], [-7.83, -0.91, 7.43], [-6.26, -1.81, 7.43], [-1.57, 8.14, 9.03], [-7.83, -0.91, 10.78], [-6.26, -1.81, 10.78], [0.0, 0.0, 12.5], [-7.83, -0.9, 14.24], [-6.27, -1.81, 14.24], [-0.0, 0.0, 15.97], [-7.84, -0.9, 17.74], [-6.26, -1.81, 17.7], [-9.37, 5.4, 19.37], [-1.56, 4.52, 7.43], [-7.83, 0.9, 7.43], [-1.57, 2.71, 9.03], [-1.57, 4.52, 10.78], [-7.83, 0.9, 10.78], [-1.57, 2.71, 12.5], [-1.57, 4.52, 14.24], [-7.83, 0.9, 14.24], [-1.57, 2.71, 15.97], [-1.57, 4.5, 17.73], [-7.85, 0.89, 17.74], [-1.6, 2.73, 19.66], [-3.13, 7.23, 7.43], [-1.56, 6.33, 7.43], [-3.13, 5.42, 9.03], [-3.13, 7.23, 10.78], [-1.57, 6.33, 10.78], [-3.13, 5.43, 12.5], [-3.13, 7.23, 14.24], [-1.57, 6.33, 14.24], [-3.13, 5.42, 15.97], [-3.13, 7.24, 17.7], [-1.57, 6.32, 17.71], [-3.15, 5.45, 19.38], [-3.43, 3.8, 32.97], [-2.56, 0.88, 32.34], [-5.26, 2.45, 32.22], [-0.73, 2.24, 30.28], [-3.46, 3.82, 29.86], [-2.47, 0.83, 29.45], [-3.88, 1.64, 27.73], [-0.82, 2.29, 27.3], [-3.51, 3.84, 26.87], [-4.88, 4.63, 25.14], [-3.81, 1.66, 24.72], [-0.75, 2.24, 24.39], [-1.98, 2.95, 22.55], [-6.88, 1.16, 22.29], [-3.84, 1.52, 21.6], [-9.17, 4.7, 32.97], [-8.3, 1.79, 32.34], [-3.17, 6.06, 32.22], [-6.48, 3.14, 30.28], [-9.21, 4.72, 29.86], [-8.21, 1.74, 29.45], [-1.79, 5.26, 27.73], [-6.57, 3.19, 27.3], [-9.25, 4.74, 26.87], [-1.22, -0.04, 25.1], [-1.78, 5.18, 24.72], [-6.67, 3.35, 24.15], [-7.59, 4.18, 21.67], [-4.59, 4.46, 22.28], [-1.67, 5.28, 21.6], [-5.51, 0.18, 32.97], [-6.22, 5.41, 32.34], [-7.35, -1.17, 32.22], [-4.39, 6.76, 30.28], [-5.55, 0.2, 29.86], [-6.12, 5.35, 29.45], [-5.97, -1.98, 27.73], [-4.48, 6.81, 27.3], [-5.6, 0.22, 26.87], [-6.84, 1.08, 25.1], [-5.99, -1.97, 24.64], [-4.67, 6.82, 24.15], [-4.28, -0.95, 21.67], [-1.31, -0.05, 22.29], [-6.58, -1.63, 21.5]], "largest_force_eV_per_A": 0.038}, "run_times": ["structure search with the learned potential PET-MAD and D3 (141 atoms): 157 s on 16 vCPUs (Intel Xeon).", "r²SCAN+rVV10 relaxation of a slab in our DFT code, 5 runs (45 to 141 atoms): 22 to 541 s each on 16 vCPUs (AMD EPYC).", "r²SCAN+rVV10 single point of a slab in our DFT code, 5 runs (45 to 141 atoms): 16 to 396 s each on 16 vCPUs (AMD EPYC, Intel Xeon)."]}